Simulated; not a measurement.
{"reaction": "[AlMe2(OH)]2 → 2 AlMe2(OH)", "what": "Splitting the dimer of hydroxodimethylaluminium, in the gas", "ligands": {"Me": "methyl", "OH": "hydroxo"}, "about": "Each species is calculated as one uncharged molecule in vacuum, in its lowest form found, whatever its form in a real solid, liquid or vapour. Molecules are chosen to fill series, and some have never been made.", "series": ["Splitting the dimer of MMe2(OH), in the gas", "Splitting the dimer of Al(OH)Z2, in the gas", "Splitting the dimer of AlMe2Z, in the gas"], "method": {"program": "The DFT code, in Gaussian basis sets, with all electrons and scalar relativity (X2C).", "structures": "Shapes, conformers and spins were searched with the learned potential OrbMol-v2. The lowest few of each spin were then relaxed in PBE0-D3(BJ), which also gave the harmonic vibrations. That used x2c-TZVPPall on C and H, and the energies' basis on other atoms.", "energies": "Single points on those structures, each with a search for lower electronic states, in x2c-TZVPPall (quadruple zeta from K on) with added diffuse functions, and with no counterpoise correction. Open shells are unrestricted, and so is a singlet where that lowers it. Each species has the spin that is lowest in ωB97M-V, which is the main method. ωB97M(2) is a double hybrid.", "CCSD(T)": "On restricted Hartree–Fock orbitals, in x2c-TZVPPall, plus MP2's change on going to x2c-QZVPPall with added diffuse functions. Hf to Hg instead have cc-pwCVTZ-PP and cc-pwCVQZ-PP, with core potentials. The valence is correlated, with any shells just under it, and the rest is frozen. It isn't extrapolated to a complete basis.", "thermal_terms": "An ideal gas at 1 bar, of rigid rotors with PBE0-D3(BJ)'s unscaled harmonic vibrations. The entropy of modes under about 100 cm⁻¹ is damped by Grimme's formula. Only one conformer counts, so entropies and free energies of floppy molecules are rough. All the methods share these terms, and the spin–orbit shift.", "charges_and_bond_orders": "Intrinsic charges and spin populations come from the DFT code's own form of intrinsic atomic orbitals, and bond orders are Wiberg–Mayer indices in similar orbitals.", "spin_orbit_coupling": "Only degenerate radicals' first-order lowering is counted, from their PBE0 orbitals, or for a free atom from the DFT code's built-in PBE atom."}, "check_against_measurements": "This reaction counts as unchecked, as the check had too few cases like it. On 20 measured enthalpies of splitting dimers (halides of Li, Na, K, Al, Ga, In, Sn and Fe, and Al2Me6), ωB97M-V is off by a mean of 5 kJ/mol (3.1%), and passes the marks that were set beforehand.", "check_of_the_search": "Of 139 random reactions that were searched again, with 2.5 times the effort and other random starts, 0 of 263 species and 2 of 32 saddles came out over 4 kJ/mol lower. The largest fall in a barrier was 41 kJ/mol (13%). The reaction enthalpies moved by a mean of 0.1 kJ/mol (0.04%). That leaves out 1 whose repeat hadn't ended.", "products_less_reactants": {"enthalpy_at_298_K_kJ_per_mol": {"ωB97M-V": 228.9, "PBE0-D3(BJ)": 229.9, "r²SCAN-D4": 234.3, "ωB97M(2)": 226.4, "CCSD(T)": 232.7}, "agreement": "The 5 values agree on its sign. They span 8 kJ/mol, or 3% of ωB97M-V's.", "its_parts_kJ_per_mol": {"ωB97M-V electronic energy": 236.1, "spin–orbit shift": 0.0, "PBE0-D3(BJ) zero-point energy": -10.0, "heating to 298 K": 2.8}, "PBE0-D3(BJ)_entropy_at_298_K_J_per_mol_K": 212, "ωB97M-V_Gibbs_energy_at_1_bar_kJ_per_mol": {"298 K": 166, "500 K": 123, "700 K": 81}, "D3(BJ)_dispersion's_part_of_PBE0's_value_kJ_per_mol": 15.9}, "ceilings_on_the_rate": {"method": "A rough ceiling, as no path was searched: the equilibrium constant, times the rate at which the two products would rejoin if every collision of hard spheres 5 Å across did so, and at most kT/h. A barrier to rejoining, a change of spin or the need to line up makes the real rate lower, perhaps by powers of ten. It's the forward rate alone, in the high-pressure limit, so a small molecule at a reactor's pressure can be far slower, and a surface far faster. The rates aren't checked against measurements, and an error of 10 kJ/mol changes one 8-fold at 300 °C. The methods share their entropies, whose error can be tenfold too, and isn't in the spread.", "200 °C": {"log10_of_the_rate_per_s": {"ωB97M-V": -4.7, "PBE0-D3(BJ)": -4.8, "r²SCAN-D4": -5.3, "ωB97M(2)": -4.4, "CCSD(T)": -5.1}, "spread_across_methods_in_powers_of_ten": 0.9, "in_ωB97M-V": {"set_by": "the products' parting", "ΔH_kJ_per_mol": 227, "log10_of_the_prefactor_of_exp(−ΔH/RT)_per_s": 20.4}}, "300 °C": {"log10_of_the_rate_per_s": {"ωB97M-V": -0.4, "PBE0-D3(BJ)": -0.5, "r²SCAN-D4": -0.9, "ωB97M(2)": -0.1, "CCSD(T)": -0.7}, "spread_across_methods_in_powers_of_ten": 0.7, "in_ωB97M-V": {"set_by": "the products' parting", "ΔH_kJ_per_mol": 226, "log10_of_the_prefactor_of_exp(−ΔH/RT)_per_s": 20.2}}, "400 °C": {"log10_of_the_rate_per_s": {"ωB97M-V": 2.7, "PBE0-D3(BJ)": 2.6, "r²SCAN-D4": 2.2, "ωB97M(2)": 2.9, "CCSD(T)": 2.4}, "spread_across_methods_in_powers_of_ten": 0.6, "in_ωB97M-V": {"set_by": "the products' parting", "ΔH_kJ_per_mol": 224, "log10_of_the_prefactor_of_exp(−ΔH/RT)_per_s": 20.1}}}, "species": [{"species": "[AlMe2(OH)]2", "name": "hydroxodimethylaluminium dimer", "formula": "C4H14Al2O2", "spin": "singlet", "starts_relaxed": {"by the learned potential": 64, "by DFT, until clearly higher": 1}, "in_PBE0-D3(BJ)": {"bonds_to_the_centre": [{"ligand": "Me", "count": 4, "distances_Å": {"Al–C": 1.954}, "bond_order": 0.79, "relaxed_force_constant_N_per_m": 229, "ligand's_intrinsic_charge_e": -0.41}, {"ligand": "OH", "count": 2, "binds": "bridging", "distances_Å": {"Al–O": [1.864, 1.864]}, "sum_of_those_bonds'_orders": 0.91, "ligand's_intrinsic_charge_e": -0.42}], "angles_degrees": {"C–Al–C": [123], "C–Al–O": [110, 113], "O–Al–O": [82]}, "distance_between_the_centres_Å": 2.822, "bond_order_between_the_centres": 0.04, "centre's_charge_e": {"intrinsic": 1.25, "Bader": 2.41}, "dipole_moment_D": 0.02, "highest_filled_level_eV": -7.19, "orbital_gap_eV": 6.6, "zero_point_energy_kJ_per_mol": 453.8, "entropy_at_298_K_J_per_mol_K": 490, "strongest_harmonic_infrared_bands_[cm⁻¹,km/mol]": [[357, 181], [718, 470], [745, 237], [875, 422], [3959, 180]], "atoms_Å": "Al 0.000 0.000 0.000; C 1.383 -0.211 1.364; H 1.969 -1.121 1.203; H 0.958 -0.292 2.370; H 2.088 0.626 1.375; C -1.372 -1.351 -0.333; H -2.073 -1.048 -1.117; H -0.939 -2.310 -0.636; H -1.964 -1.550 0.565; O -0.693 1.730 0.066; H -0.672 2.257 0.861; Al -0.025 2.353 -1.559; C -1.414 2.553 -2.918; H -2.005 3.460 -2.756; H -0.996 2.634 -3.926; H -2.114 1.712 -2.922; C 1.344 3.710 -1.239; H 1.940 3.897 -2.138; H 2.041 3.419 -0.448; H 0.909 4.673 -0.953; O 0.673 0.625 -1.622; H 0.658 0.098 -2.418"}}, {"species": "AlMe2(OH)", "name": "hydroxodimethylaluminium", "formula": "C2H7AlO", "spin": "singlet", "starts_relaxed": {"by the learned potential": 24, "by DFT, until clearly higher": 1}, "in_PBE0-D3(BJ)": {"bonds_to_the_centre": [{"ligand": "Me", "count": 2, "distances_Å": {"Al–C": 1.945}, "bond_order": 0.82, "relaxed_force_constant_N_per_m": 237, "ligand's_intrinsic_charge_e": -0.39}, {"ligand": "OH", "count": 1, "distances_Å": {"Al–O": 1.705}, "bond_order": 0.83, "relaxed_force_constant_N_per_m": 384, "ligand's_intrinsic_charge_e": -0.51}], "angles_degrees": {"C–Al–C": [125], "C–Al–O": [115, 120]}, "centre's_charge_e": {"intrinsic": 1.29, "Bader": 2.36}, "dipole_moment_D": 1.3, "highest_filled_level_eV": -7.65, "orbital_gap_eV": 7.13, "zero_point_energy_kJ_per_mol": 221.9, "entropy_at_298_K_J_per_mol_K": 351, "strongest_harmonic_infrared_bands_[cm⁻¹,km/mol]": [[384, 100], [595, 86], [690, 71], [736, 205], [862, 154]], "atoms_Å": "Al 0.000 0.000 0.000; C 0.420 -0.835 -1.705; H -0.426 -1.391 -2.116; H 1.241 -1.550 -1.586; H 0.743 -0.100 -2.446; C -1.256 -0.716 1.313; H -1.785 0.070 1.856; H -2.001 -1.369 0.853; H -0.727 -1.316 2.061; O 0.852 1.438 0.336; H 0.747 1.933 1.144"}}], "notes_on_the_results": {"remarks": ["The dimer is bridged by 2 OH."]}, "run_times": ["search over shapes, conformers and spins, with the learned potential OrbMol-v2, 2 runs (11 to 22 atoms): 36 to 349 s each on 4 vCPUs (AMD EPYC).", "PBE0-D3(BJ) relaxations and vibrations, in the DFT code (22 atoms): 168 s on 8 vCPUs (AMD EPYC).", "single points in four functionals, with PBE0's charges and bond orders, in the DFT code (22 atoms): 88 s on 8 vCPUs (AMD EPYC).", "PBE0-D3(BJ) relaxations and vibrations, in the DFT code (11 atoms): 28 s on 4 vCPUs (AMD EPYC).", "single points in four functionals, with PBE0's charges and bond orders, in the DFT code (11 atoms): 46 s on 4 vCPUs (AMD EPYC).", "CCSD(T) in a triple-zeta basis, and MP2 in a quadruple-zeta one, in the DFT code (22 atoms): 194 s on 32 vCPUs (AMD EPYC).", "CCSD(T) in a triple-zeta basis, and MP2 in a quadruple-zeta one, in the DFT code (11 atoms): 14 s on 8 vCPUs (AMD EPYC)."]}